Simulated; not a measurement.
{"formula": "In3AlAs4", "space_group": "P-43m", "property": "a dopant's or impurity's charge states, levels and formation energy", "of": {"defect": "Bi on Al's site"}, "series": ["Guests on Al's site in In3AlAs4 (P-43m)", "Bi on Al's site in different crystals"], "results": {"r²SCAN+rVV10": {"method": {"name": "r²SCAN+rVV10 supercell at one k-point, searched from several starting structures in PBEsol, corrected for its size, and set against HSE06's band edges, with the energies of the states that are stable or nearly so from a larger supercell of 96 atoms at four k-points", "program": "VASP 6.6.1 for the supercells and the alignment of the band edges, and our DFT code for the host's permittivities, gap in HSE06 and competing phases, with our own scripts for the search, the relaxations and the size correction", "known_error": "As it's run here, against 16 measured levels of s and p elements on a site (12 in Si or Ge), this method was 0.09 eV off on average, or 7% of the gap (34% at worst), where guessing mid-gap is 31% off. That passed our mark. It gave no value for 2 more. The tests of the method as it's run here weren't blind: the calculation, and our rules for which values count, were refined after results on those cases had been seen, though nothing was fitted to them. Formation energies were checked only for 8 interstitial 3d metals in Si, and were 0.43 eV (16%) from measured ones on average, and mostly too low.", "formation_energies": "They are VASP's, all lowered by 0.02 eV, which is our DFT code's difference from it on single points at a charge of +1, each with its own elements. That is because VASP's PAW files here are lighter."}, "values": {"host_band_gap_in_HSE06_eV": 1.04, "stable_charges": [2, 1, 0], "transition_levels": [{"charges": "+2/+1", "above_valence_band_eV": 0.16, "below_conduction_band_eV": 0.88}, {"charges": "+1/0", "above_valence_band_eV": 0.65, "below_conduction_band_eV": 0.39}], "formation_energy_with_fermi_level_at_valence_band_top_eV": {"+2": 0.38, "+1": 0.54, "0": 1.19, "-1": 3.12}, "formation_energy_with_fermi_level_in_mid_gap_eV": 1.06, "growth_for_these_energies": {"favours_the_defect": "most", "chemical_potentials_from_elements_at_0_K_eV": {"Bi": 0.0, "Al": -1.13}, "in_equilibrium_with": ["the phases into which the crystal would decompose, in its place", "solid BiAs (structure by analogy)", "solid AlAs from the Materials Project"]}, "unpaired_electrons": {"+2": 0, "+1": 1, "0": 0}, "capture_of_a_carrier": {"check_of_the_relaxation_energy": {"method": "r²SCAN+rVV10 in VASP, on its own structures, corrected for each cell's size", "in_the_first_supercell_at_one_k_point_eV": 0.1, "in_96_atoms_with_four_k_points_eV": 0.11}, "charge_before": 0, "captures": "hole", "zero_phonon_line_eV": 0.65, "relaxation_energy_eV": 0.1, "mean_phonon_energy_meV": null, "huang_rhys_factor": null, "classical_barrier_to_nonradiative_capture_eV": null, "emission_peak_if_radiative_eV": 0.54, "emission_width_at_300_K_eV": 0.17}}, "bader_charges": {"method": "Bader's partition of r²SCAN+rVV10's density in our DFT code, on VASP's structures and spins, in units of e. They are usually much smaller than formal charges.", "by_the_cell's_charge": {"+2": {"guest": 0.64, "atom_that_it_replaces": 2.08, "nearest_neighbours": [{"element": "As", "count": 4, "mean_charge": -0.64, "in_the_perfect_crystal": -1.15}]}, "+1": {"guest": 0.69, "atom_that_it_replaces": 2.08, "nearest_neighbours": [{"element": "As", "count": 4, "mean_charge": -0.74, "in_the_perfect_crystal": -1.15}]}, "0": {"guest": 0.74, "atom_that_it_replaces": 2.08, "nearest_neighbours": [{"element": "As", "count": 4, "mean_charge": -0.83, "in_the_perfect_crystal": -1.15}]}}}, "second_code": {"method": "Our DFT code repeated the stable states in r²SCAN+rVV10 as single points on VASP's structures and spins, with its own PAW files and its own energies of the elements. It then searched each for a lower electronic state, with the spin free and the atoms held. The structures, the band edges, any change in a larger supercell and any hydrogen-like estimate are taken from the first calculation, so those aren't checked.", "levels_above_valence_band": {"(+2/+1)": {"VASP_eV": 0.16, "dft_eV": 0.17, "difference_as_percent_of_the_gap": 1.3}, "(+1/0)": {"VASP_eV": 0.65, "dft_eV": 0.66, "difference_as_percent_of_the_gap": 1.3}}, "formation_energy_from_the_elements_in_mid_gap": {"VASP_eV": 2.21, "dft_eV": 2.19, "difference_as_percent": -0.8}, "search_by_charge": {"+2": "It found no state more than 0.05 eV lower.", "+1": "It found no state more than 0.05 eV lower.", "0": "It found no state more than 0.05 eV lower."}}, "g0w0": {"method": "Our DFT code ran G₀W₀ from r²SCAN, without spin–orbit coupling, on the host's own cell, with a k-mesh of 3×3×3, and on the defect's closed shells, with the supercell's 48 sites and one k-point. A closed shell's quasiparticle gives the level with the atoms held, and our own code corrects that for the cell's size, taking its charge as a point. VASP's energy of the relaxation that follows is added where an electron leaves, and subtracted where one arrives. A level that takes several electrons at once is the mean of its steps. These levels weren't converged in the cell's size or checked against measurements, and a d or f level can depend strongly on the functional from which G₀W₀ starts.", "host's_gap_eV": 1.07, "levels": {"(+2/+1)": {"r²SCAN+rVV10's_level_as_percent_of_HSE06's_gap": 15, "G₀W₀'s_level_above_its_valence_band_eV": 0.29, "as_percent_of_its_gap": 27, "steps": [{"from_charge": 2, "to_charge": 1, "G₀W₀'s_level_with_the_atoms_held_eV": 0.45, "r²SCAN+rVV10's_relaxation_energy_eV": 0.14, "change_in_a_larger_supercell_eV": -0.02}]}, "(+1/0)": {"r²SCAN+rVV10's_level_as_percent_of_HSE06's_gap": 62, "G₀W₀'s_level_above_its_valence_band_eV": 0.68, "as_percent_of_its_gap": 63, "steps": [{"from_charge": 0, "to_charge": 1, "G₀W₀'s_level_with_the_atoms_held_eV": 0.59, "r²SCAN+rVV10's_relaxation_energy_eV": 0.1, "change_in_a_larger_supercell_eV": -0.01}]}}}}, "HSE06": {"method": {"name": "HSE06 supercell at one k-point, with the atoms relaxed from where r²SCAN+rVV10 left them after a search in PBEsol, and corrected for its size, with r²SCAN+rVV10's changes of energy in a larger supercell of 96 atoms at four k-points", "program": "Our DFT code, after the semilocal runs in VASP 6.6.1, with our own scripts for the search, the relaxations and the size correction", "known_error": "As it's run here, against 18 measured levels of s and p elements on a site (13 in Si or Ge), this method was 0.08 eV off on average, or 9% of the gap (36% at worst), and mostly too high, where guessing mid-gap is 32% off. That passed our mark. The tests of the method as it's run here weren't blind: the calculation, and our rules for which values count, were refined after results on those cases had been seen, though nothing was fitted to them."}, "values": {"host_band_gap_eV": 1.04, "stable_charges": [2, 1, 0], "transition_levels": [{"charges": "+2/+1", "above_valence_band_eV": 0.25, "below_conduction_band_eV": 0.78}, {"charges": "+1/0", "above_valence_band_eV": 0.7, "below_conduction_band_eV": 0.34}], "capture_of_a_carrier": {"check_of_the_relaxation_energy": {"method": "r²SCAN+rVV10 in VASP, on its own structures, corrected for each cell's size", "in_the_first_supercell_at_one_k_point_eV": 0.1, "in_96_atoms_with_four_k_points_eV": 0.11}, "charge_before": 0, "captures": "hole", "zero_phonon_line_eV": 0.7, "relaxation_energy_eV": 0.12, "mean_phonon_energy_meV": 22, "huang_rhys_factor": 5.3, "classical_barrier_to_nonradiative_capture_eV": 0.69, "emission_peak_if_radiative_eV": 0.58, "emission_width_at_300_K_eV": 0.19}}}, "DD-RSH-CAM": {"method": {"name": "DD-RSH-CAM supercell at one k-point, with the atoms relaxed from where r²SCAN+rVV10 left them after a search in PBEsol, and corrected for its size, with r²SCAN+rVV10's changes of energy in a larger supercell of 96 atoms at four k-points", "program": "Our DFT code, after the semilocal runs in VASP 6.6.1, with our own scripts for the search, the relaxations and the size correction", "known_error": "As it's run here, against 16 measured levels of s and p elements on a site (13 in Si or Ge), this method was 0.10 eV off on average, or 10% of the gap (42% at worst), and mostly too high, where guessing mid-gap is 31% off. That passed our mark. It gave no value for 2 more. The tests of the method as it's run here weren't blind: the calculation, and our rules for which values count, were refined after results on those cases had been seen, though nothing was fitted to them."}, "values": {"host_band_gap_eV": 1.15, "stable_charges": [2, 1, 0], "transition_levels": [{"charges": "+2/+1", "above_valence_band_eV": 0.31, "below_conduction_band_eV": 0.85}, {"charges": "+1/0", "above_valence_band_eV": 0.75, "below_conduction_band_eV": 0.4}], "capture_of_a_carrier": {"check_of_the_relaxation_energy": {"method": "r²SCAN+rVV10 in VASP, on its own structures, corrected for each cell's size", "in_the_first_supercell_at_one_k_point_eV": 0.1, "in_96_atoms_with_four_k_points_eV": 0.11}, "charge_before": 0, "captures": "hole", "zero_phonon_line_eV": 0.75, "relaxation_energy_eV": 0.13, "mean_phonon_energy_meV": 22, "huang_rhys_factor": 5.8, "classical_barrier_to_nonradiative_capture_eV": 0.78, "emission_peak_if_radiative_eV": 0.62, "emission_width_at_300_K_eV": 0.19}}}}, "agreement": "The functionals r²SCAN+rVV10, HSE06 and DD-RSH-CAM agree that this defect can turn positive (a donor level), and that it is stable at a charge of +2, +1 and 0. A level counts here however deep it is, and needn't dope the crystal. Of the levels that can be compared, (+2/+1) differs most: r²SCAN+rVV10, HSE06 and DD-RSH-CAM put it 15%, 24% and 27% of the way up their gaps, and differ by 12% of the gap. These results aren't independent: the hybrids start from r²SCAN+rVV10's structures and spins, or from each other's, and try no other charge, and r²SCAN+rVV10 takes HSE06's band edges.", "formation_energy_from_the_elements_in_mid_gap": {"about": "The guest comes from its element at 0 K, and any atom that it replaces returns to its own, so no compound limits their chemical potentials. The Fermi level is in the middle of HSE06's gap, and each method has its own lowest charge there. The elements have r²SCAN's structures and magnetic orders in each method, but for weak moments and moves worth under 0.05 eV, and any change that r²SCAN found in a larger supercell is added in each. Unless it's noted otherwise, the r²SCAN and rev-vdW-DF2 values are VASP's, shifted by our DFT code's difference from it on single points in r²SCAN. The HSE06 value comes from the same code and supercells as its levels, with no dispersion forces. The rev-vdW-DF2 value comes from single points in VASP on r²SCAN's structures and spins, at each charge within 0.5 eV of the lowest in r²SCAN. HSE06's and rev-vdW-DF2's formation energies haven't been checked against measurements.", "r²SCAN+rVV10": {"program": "VASP, shifted towards our DFT code", "charge": 1, "energy_eV": 2.19}, "HSE06": {"program": "our DFT code", "charge": 1, "energy_eV": 2.32, "by_charge_with_fermi_level_at_valence_band_top_eV": {"+2": 1.55, "+1": 1.8, "0": 2.5}}, "rev-vdW-DF2": {"program": "VASP, shifted towards our DFT code", "charge": 1, "energy_eV": 2.2}, "agreement": {"on_the_sign": "they agree", "spread_eV": 0.13, "spread_as_percent_of_the_mean_size": 6}}, "explaining_quantities": {"about": "These are for the first supercell, and the charges that came out stable, except those whose energy is only an estimate. Each functional relaxes from the last one's structure, and stops once it's predicted to gain under 8 meV more (16 in r²SCAN, after its first step), so distances may be a few hundredths of an Å off its own minimum, or still the last one's. One k-point can split bonds that should be equal, by as much as 6% for a soft centre in a narrow gap, and so a splitting of that size doesn't show a real distortion. A guest's move off its site may be false too. Orbitals are Kohn–Sham ones at the supercell's one k-point, which misses the band edges, and count from that functional's own valence-band top with no correction for the cell's charge, so they aren't transition levels. The nearest atoms needn't all be bonded.", "host_band_edges_on_r²SCAN+rVV10's_structure_with_the_mean_potentials_aligned": {"r²SCAN+rVV10": {"valence_band_top_eV": 0.0, "conduction_band_bottom_eV": 0.74}, "HSE06": {"valence_band_top_eV": -0.17, "conduction_band_bottom_eV": 0.87}}, "host_static_permittivity_in_r²SCAN_principal_values": [13.6, 13.6, 13.6], "r²SCAN+rVV10": {"moments_and_shares": "within VASP's atomic spheres", "nearest_atoms_of_the_replaced_atom_Å": {"As": [2.48, 2.48, 2.48, 2.48]}, "by_charge": {"+2": {"no_atom_moved_in_this_functional": true, "nearest_atoms_Å": {"As": [2.72, 2.72, 2.72, 2.72]}, "guest_off_its_site_Å": 0.01, "largest_move_of_a_host_atom_Å": 0.25, "the_cell's_moment_μB": 0, "highest_filled_orbital": {"eV": -0.59, "percent_on_the_guest": 1}, "lowest_empty_orbital": {"eV": 0.38, "percent_on_the_guest": 16}}, "+1": {"no_atom_moved_in_this_functional": true, "nearest_atoms_Å": {"As": [2.77, 2.77, 2.78, 2.78]}, "guest_off_its_site_Å": 0.0, "largest_move_of_a_host_atom_Å": 0.3, "the_cell's_moment_μB": 1, "moment_on_the_guest_μB": -0.01, "highest_filled_orbital": {"eV": 0.26, "percent_on_the_guest": 15}, "lowest_empty_orbital": {"eV": 0.66, "percent_on_the_guest": 16}}, "0": {"no_atom_moved_in_this_functional": true, "nearest_atoms_Å": {"As": [2.82, 2.82, 2.83, 2.84]}, "guest_off_its_site_Å": 0.01, "largest_move_of_a_host_atom_Å": 0.36, "the_cell's_moment_μB": 0, "highest_filled_orbital": {"eV": 0.55, "percent_on_the_guest": 15}, "lowest_empty_orbital": {"eV": 1.93, "percent_on_the_guest": 21}}}}, "HSE06": {"moments_and_shares": "Hirshfeld's and Voronoi's, in our DFT code", "nearest_atoms_of_the_replaced_atom_Å": {"As": [2.48, 2.48, 2.48, 2.48]}, "by_charge": {"+2": {"nearest_atoms_Å": {"As": [2.7, 2.7, 2.7, 2.7]}, "guest_off_its_site_Å": 0.0, "largest_move_of_a_host_atom_Å": 0.23, "the_cell's_moment_μB": 0, "highest_filled_orbital": {"eV": -0.64, "percent_on_the_guest": 1}, "lowest_empty_orbital": {"eV": 0.81, "percent_on_the_guest": 11}}, "+1": {"no_atom_moved_in_this_functional": true, "nearest_atoms_Å": {"As": [2.77, 2.77, 2.78, 2.78]}, "guest_off_its_site_Å": 0.0, "largest_move_of_a_host_atom_Å": 0.3, "the_cell's_moment_μB": 1, "moment_on_the_guest_μB": 0.03, "highest_filled_orbital": {"eV": 0.35, "percent_on_the_guest": 10}, "lowest_empty_orbital": {"eV": 1.01, "percent_on_the_guest": 10}}, "0": {"nearest_atoms_Å": {"As": [2.81, 2.82, 2.82, 2.83]}, "guest_off_its_site_Å": 0.01, "largest_move_of_a_host_atom_Å": 0.35, "the_cell's_moment_μB": 0, "highest_filled_orbital": {"eV": 0.61, "percent_on_the_guest": 9}, "lowest_empty_orbital": {"eV": 2.26, "percent_on_the_guest": 13}}}}, "DD-RSH-CAM": {"moments_and_shares": "Hirshfeld's and Voronoi's, in our DFT code", "nearest_atoms_of_the_replaced_atom_Å": {"As": [2.48, 2.48, 2.48, 2.48]}, "by_charge": {"+2": {"nearest_atoms_Å": {"As": [2.69, 2.69, 2.7, 2.7]}, "guest_off_its_site_Å": 0.0, "largest_move_of_a_host_atom_Å": 0.23, "the_cell's_moment_μB": 0, "highest_filled_orbital": {"eV": -0.63, "percent_on_the_guest": 1}, "lowest_empty_orbital": {"eV": 0.9, "percent_on_the_guest": 11}}, "+1": {"no_atom_moved_in_this_functional": true, "nearest_atoms_Å": {"As": [2.77, 2.77, 2.78, 2.78]}, "guest_off_its_site_Å": 0.0, "largest_move_of_a_host_atom_Å": 0.3, "the_cell's_moment_μB": 1, "moment_on_the_guest_μB": 0.05, "highest_filled_orbital": {"eV": 0.37, "percent_on_the_guest": 10}, "lowest_empty_orbital": {"eV": 1.1, "percent_on_the_guest": 10}}, "0": {"no_atom_moved_in_this_functional": true, "nearest_atoms_Å": {"As": [2.82, 2.82, 2.83, 2.84]}, "guest_off_its_site_Å": 0.01, "largest_move_of_a_host_atom_Å": 0.36, "the_cell's_moment_μB": 0, "highest_filled_orbital": {"eV": 0.62, "percent_on_the_guest": 9}, "lowest_empty_orbital": {"eV": 2.29, "percent_on_the_guest": 12}}}}}, "structure": {"host": {"relaxed_in": "r²SCAN+rVV10", "relaxed_by": "our DFT code", "cell": {"a": 5.973}, "sites": [["In", "3c", 0, 0.5, 0.5], ["Al", "1a", 0, 0, 0], ["As", "4e", 0.2392, 0.2392, 0.2392]], "starting_structure": "an ordered model of a disordered alloy, made by putting other elements into a structure from the Materials Project or the Crystallography Open Database and relaxing it with the learned potential PET-OMat"}, "defect_in_r²SCAN+rVV10": {"supercell_vectors_Å": [[-5.973, -5.973, 5.973], [-5.973, 5.973, 5.973], [-5.973, 0.0, -11.945]], "the_16_nearest_atoms_from_the_guest_by_charge_Å": {"+2": [["As", 1.58, 1.57, 1.57], ["As", -1.57, 1.57, -1.57], ["As", -1.58, -1.56, 1.57], ["As", 1.59, -1.56, -1.57], ["In", -0.07, -3.02, -3.04], ["In", 0.08, -3.02, 3.04], ["In", -3.05, -3.03, -0.07], ["In", 3.05, -3.03, 0.08], ["In", -3.05, 0.08, 3.04], ["In", 3.06, 0.08, -3.04], ["In", -3.06, -0.05, -3.05], ["In", -0.03, 3.06, 3.05], ["In", 0.04, 3.06, -3.05], ["In", 3.06, 3.05, -0.04], ["In", -3.06, 3.05, 0.05], ["In", 3.06, -0.06, 3.05]], "+1": [["As", 1.6, -1.61, -1.59], ["As", -1.6, -1.61, 1.59], ["As", 1.61, 1.6, 1.6], ["As", -1.61, 1.6, -1.6], ["In", -3.05, 0.04, 3.02], ["In", 3.05, 0.04, -3.02], ["In", 0.05, -3.03, 3.05], ["In", -0.04, -3.04, -3.05], ["In", -0.02, 3.06, 3.05], ["In", 0.02, 3.06, -3.05], ["In", 3.06, -3.05, 0.05], ["In", -3.06, -3.05, -0.05], ["In", -3.06, -0.02, -3.05], ["In", 3.06, -0.02, 3.05], ["In", -3.06, 3.06, 0.03], ["In", 3.06, 3.06, -0.03]], "0": [["As", 1.61, -1.66, -1.61], ["As", -1.62, -1.67, 1.61], ["As", -1.63, 1.63, -1.64], ["As", 1.63, 1.65, 1.63], ["In", -3.05, 0.0, 3.0], ["In", 3.05, 0.0, -3.01], ["In", 3.05, 0.01, 3.04], ["In", -0.01, 3.06, 3.05], ["In", 3.05, 3.06, -0.02], ["In", -3.05, 3.06, 0.0], ["In", -3.05, 0.01, -3.07], ["In", 0.01, 3.06, -3.06], ["In", 0.02, -3.06, 3.06], ["In", -0.02, -3.06, -3.07], ["In", 3.07, -3.07, 0.01], ["In", -3.07, -3.07, -0.03]]}}}, "notes": {"on all the methods": ["Charges from +2 to −2 were calculated, in a supercell of 48 atoms whose images lie 10.3 Å apart. There, at one mean-value k-point, away from Γ, VASP relaxed 41 defect structures with PBEsol, and then, with r²SCAN+rVV10, the best at each charge that the defect held. A relaxation stops, often at its first step in the second functional, once it is predicted to gain under 4 meV more in the first or 8 meV in the second (16 after its first step), and that gain is counted. One that runs out of steps may have up to 50 meV left. The size correction (after Kumagai and Oba) uses a static permittivity of 13.6. Of the structures in PBEsol, 20 began from random distortions, at charges of +2, +1 and 0. Where PBEsol left other forms near the best there, the lowest few were relaxed in r²SCAN+rVV10 too. Last, five in PBEsol began from the best structure of a nearby charge. That stage found no clearly lower state that is counted.", "Only the nearest neighbours are listed, so longer bonds may be left out.", "Every value leaves out spin–orbit coupling, which in r²SCAN+rVV10 narrows the host's gap by 0.10 eV (14%).", "The host was relaxed with its symmetry kept. On a coarser k-mesh that both codes took, VASP's gap with the supercell's PAW files differs from our DFT code's in HSE06 by −0.013 eV (−1.3%), and in DD-RSH-CAM by −0.074 eV (−6.4%). The conduction-band bottom is set by our DFT code's gap, so depths below it from VASP's cells would change by as much against VASP's own.", "DD-RSH-CAM's share of exact exchange comes from the electronic permittivity in r²SCAN, and wasn't made self-consistent. Fitted to the screening in the random-phase approximation on r²SCAN's bands, its inverse range is 1.17 Å⁻¹.", "The search can still miss a lower structure. In 91 settled defects of a random sample, twelve further random starting structures at each charge that they held lowered the least energy at some Fermi level by over 0.1 eV in 11, in r²SCAN's first supercell. The median of those falls was 0.4 eV (17% of the gap), and the largest 1.9 eV. Counting unstable charges too, 27 of 424 states fell by over 0.1 eV. This record's values include no such further random structures.", "To scale any error here, 0.1 eV is 9.6% of this crystal's gap in HSE06. The tests and other runs of ours that the methods' notes cite mostly used earlier builds of the programs."], "on r²SCAN+rVV10": ["Aligned by the mean electrostatic potential, HSE06's valence-band top lies 0.17 eV below r²SCAN+rVV10's, and its conduction-band bottom 0.13 eV above r²SCAN+rVV10's, whose gap is 0.74 eV with the supercell's settings. Unless it is said below, a deep level stays put while those edges move, so its depth changes by that edge's shift.", "With r²SCAN+rVV10, VASP also relaxed the states that are stable or nearly so in a larger supercell, of 96 atoms whose images lie 14.6 Å apart, and corrected them likewise. That changed their energies by −0.01 eV at +2, −0.03 eV at +1 and −0.04 eV at 0. In that cell they and the perfect crystal were last relaxed with four k-points in place of one, which by itself changed their energies by up to 0.04 eV. The results include those changes, while the structures and the relaxation that follows a capture are the first cell's. Any other charge takes the change of the nearest one that was repeated. Counting from the valence-band top, the first cell alone gave (+2/+1) at 0.18 eV; (+1/0) at 0.66 eV.", "At a charge of +2, it has 4 As at 2.72 Å, where Al had 4 As at 2.47 Å. At a charge of +1, with one unpaired electron and 78% of the atoms' spin on four As, it has 4 As at 2.78 Å, where Al had 4 As at 2.47 Å. At a charge of 0, it has 4 As at 2.83 Å, where Al had 4 As at 2.47 Å.", "These energies put the crystal 8 meV per atom above its competing phases of other formulas, which is within the functional's error, so it is taken as level with them, which narrows the chemical potentials' range or fixes them.", "At a charge of 0 the defect can capture a hole from the valence-band top, which frees 0.65 eV. The atoms then move, by 1.9 amu^½ Å in mass-weighted distance, and give 0.10 eV to phonons, so the emission peaks at 0.54 eV. Of that relaxation, 0.03 eV is the correction for the cell's size, mostly for the ions' polarisation beyond it. The motion and its forces are only those within the cell. They relax too little within the cell for the phonons' energy to be told from noise, but by a classical estimate the band is 0.17 eV wide at half its height at 300 K. As it came, that energy is 21 meV, for a Huang–Rhys factor of 4.8, which is only for information. The two states' parabolas cross 0.73 eV up, which is the classical barrier to capture without light. Any error in HSE06's gap passes into these energies. With so little relaxation the barrier can't be told from noise either. In our tests of an earlier version of this method in GaN, emission peaks were 0.15 to 0.9 eV too low, or 4 to 26% of its gap.", "Spin–orbit coupling is left out, and could move a level in the 6p shell of Bi by half an eV or more, though hardly one in its 6s shell. That near the valence-band top, and at so high a charge, (+2/+1) may not lie in the gap at all, given the error of the correction for the cell's size.", "With the Fermi level at the valence-band top, the formation energy is 5.12 eV at a charge of −2. By these runs that charge is never stable, and in a larger cell the defect may not keep it.", "The level (+2/+1) lies inside r²SCAN's own valence band, and would leave the gap if it moved with that edge to HSE06's.", "The chemical potentials rest on energies at 0 K in r²SCAN+rVV10, by our DFT code, of the elements, the host and any competing phases, each relaxed within its symmetry and searched for lower magnetic states in small cells. Those phases were picked from lists of known and predicted crystals by earlier calculations and learned potentials' estimates, so one may have been missed. Unmeasured cells that seem to be only the host with a little of the guest weren't counted.", "The formation energy depends only on the difference between the two chemical potentials, and other pairs may give the same.", "The potentials depend on a compound of which our lists have no measured structure. If it isn't really so stable, the defect would usually cost less."], "on HSE06": ["Our DFT code then relaxed the perfect cell and five of the defect's structures in HSE06, on the same lattice but without dispersion forces. The perfect cell's atoms hardly moved. The valence-band top and the gap of 1.04 eV are HSE06's by our DFT code for the crystal's own cell, whose atoms were relaxed likewise, but on a k-mesh and with its symmetry kept. That hardly changed the gap.", "At each structure's end our DFT code searched for a lower electronic state, with the net spin free. The atoms were held in that search, so it can miss a state that is lower only once they have moved. For the states that count it found none more than 0.03 eV lower.", "With r²SCAN+rVV10, VASP also relaxed the states that are stable or nearly so in a larger supercell, of 96 atoms whose images lie 14.6 Å apart, and corrected them likewise. That changed their energies by −0.01 eV at +2, −0.03 eV at +1 and −0.04 eV at 0. In that cell they and the perfect crystal were last relaxed with four k-points in place of one, which by itself changed their energies by up to 0.04 eV. HSE06 wasn't run in that cell, and its energies at those charges are given the same changes. Any other charge takes the change of the nearest one that was repeated.", "As the Fermi level rises through the gap, the defect's charge goes from +2 to +1, then 0. (+2/+1) lies 0.25 eV above the valence-band top and 0.78 eV below the conduction-band bottom. (+1/0) lies 0.70 eV above the valence-band top and 0.34 eV below the conduction-band bottom. No negative state was found to be stable in the gap.", "Counting from the valence-band top, the study from r²SCAN+rVV10's energies, in the same gap, has (+2/+1) at 0.16 eV; (+1/0) at 0.65 eV.", "At a charge of +2, it has 4 As at 2.70 Å, where Al had 4 As at 2.47 Å. At a charge of +1, with one unpaired electron and 67% of the atoms' spin on four As, it has 4 As at 2.78 Å, where Al had 4 As at 2.47 Å. At a charge of 0, it has 4 As at 2.82 Å, where Al had 4 As at 2.47 Å.", "The defect's own relaxation in HSE06 gained 0.01 eV at +2, 0.00 eV at +1, 0.00 eV at 0, 0.01 eV at −1 and 0.02 eV at −2.", "At a charge of 0 the defect can capture a hole from the valence-band top, which frees 0.70 eV. The atoms then move, by 1.7 amu^½ Å in mass-weighted distance, and give 0.12 eV to phonons, so the emission peaks at 0.58 eV. Of that relaxation, 0.04 eV is the correction for the cell's size, mostly for the ions' polarisation beyond it. The motion and its forces are only those within the cell. By the forces that set off that motion, the phonons' mean energy is 22 meV, and so the Huang–Rhys factor is 5.3. That makes the band 0.12 eV wide at half its height in the cold, and 0.19 eV at 300 K. The two states' parabolas cross 0.69 eV up, which is the classical barrier to capture without light. Any error in HSE06's gap passes into these energies. Stiff modes rule the phonons' mean energy, so the Huang–Rhys factor is a lower bound. This hybrid's light, as it's calculated here, wasn't checked against measurement.", "Spin–orbit coupling is left out, and could move a level in the 6p shell of Bi by half an eV or more, though hardly one in its 6s shell. That near the valence-band top, and at so high a charge, (+2/+1) may not lie in the gap at all, given the error of the correction for the cell's size."], "on DD-RSH-CAM": ["Our DFT code then relaxed the perfect cell and five of the defect's structures in DD-RSH-CAM, on the same lattice but without dispersion forces. The perfect cell's atoms hardly moved. The valence-band top and the gap of 1.15 eV are DD-RSH-CAM's by our DFT code for the crystal's own cell, whose atoms were relaxed likewise, but on a k-mesh and with its symmetry kept. That hardly changed the gap. DD-RSH-CAM's share of exact exchange falls from 100% at short range to 9% at long range, which is the inverse of the crystal's electronic permittivity, and is half way between at 0.4 Å.", "At each structure's end our DFT code searched for a lower electronic state, with the net spin free. The atoms were held in that search, so it can miss a state that is lower only once they have moved. For the states that count it found none more than 0.03 eV lower.", "With r²SCAN+rVV10, VASP also relaxed the states that are stable or nearly so in a larger supercell, of 96 atoms whose images lie 14.6 Å apart, and corrected them likewise. That changed their energies by −0.01 eV at +2, −0.03 eV at +1 and −0.04 eV at 0. In that cell they and the perfect crystal were last relaxed with four k-points in place of one, which by itself changed their energies by up to 0.04 eV. DD-RSH-CAM wasn't run in that cell, and its energies at those charges are given the same changes. Any other charge takes the change of the nearest one that was repeated.", "As the Fermi level rises through the gap, the defect's charge goes from +2 to +1, then 0. (+2/+1) lies 0.31 eV above the valence-band top and 0.85 eV below the conduction-band bottom. (+1/0) lies 0.75 eV above the valence-band top and 0.40 eV below the conduction-band bottom. No negative state was found to be stable in the gap.", "Counting from the valence-band top, the study from r²SCAN+rVV10's energies, in HSE06's gap of 1.0 eV, has (+2/+1) at 0.16 eV; (+1/0) at 0.65 eV. That puts (+2/+1) 0.88 eV and (+1/0) 0.39 eV below HSE06's conduction-band bottom.", "At a charge of +2, it has 4 As at 2.70 Å, where Al had 4 As at 2.47 Å. At a charge of +1, with one unpaired electron and 66% of the atoms' spin on four As, it has 4 As at 2.78 Å, where Al had 4 As at 2.47 Å. At a charge of 0, it has 4 As at 2.83 Å, where Al had 4 As at 2.47 Å.", "The defect's own relaxation in DD-RSH-CAM gained 0.01 eV at +2, 0.00 eV at +1, 0.00 eV at 0, 0.01 eV at −1 and 0.01 eV at −2.", "At a charge of 0 the defect can capture a hole from the valence-band top, which frees 0.75 eV. The atoms then move, by 1.9 amu^½ Å in mass-weighted distance, and give 0.13 eV to phonons, so the emission peaks at 0.62 eV. Of that relaxation, 0.03 eV is the correction for the cell's size, mostly for the ions' polarisation beyond it. The motion and its forces are only those within the cell. By the forces that set off that motion, the phonons' mean energy is 22 meV, and so the Huang–Rhys factor is 5.8. That makes the band 0.12 eV wide at half its height in the cold, and 0.19 eV at 300 K. The two states' parabolas cross 0.78 eV up, which is the classical barrier to capture without light. Any error in DD-RSH-CAM's gap passes into these energies. Stiff modes rule the phonons' mean energy, so the Huang–Rhys factor is a lower bound. This hybrid's light, as it's calculated here, wasn't checked against measurement.", "Spin–orbit coupling is left out, and could move a level in the 6p shell of Bi by half an eV or more, though hardly one in its 6s shell."]}, "run_times": ["HSE06 single point, with a search for lower states, in our DFT code, 2 runs (48 atoms): 138 to 267 s each on 8 vCPUs (AMD EPYC).", "HSE06 relaxation, with a search for lower states, in our DFT code, 6 runs (48 atoms): 60 to 542 s each on 8 vCPUs (AMD EPYC, Intel Xeon).", "HSE06 band edges of the host in our DFT code (8 atoms): 7 s on 16 vCPUs (AMD EPYC).", "HSE06 relaxation of the host's own cell in our DFT code (8 atoms): 22 s on 8 vCPUs (Intel Xeon).", "HSE06 band edges of the host in our DFT code (8 atoms): 18 s on 8 vCPUs (AMD EPYC).", "DD-RSH-CAM single point, with a search for lower states, in our DFT code, 2 runs (48 atoms): 179 to 187 s each on 8 vCPUs (AMD EPYC).", "DD-RSH-CAM relaxation, with a search for lower states, in our DFT code, 6 runs (48 atoms): 82 to 1,148 s each on 8 vCPUs (AMD EPYC, Intel Xeon).", "DD-RSH-CAM band edges of the host in our DFT code (8 atoms): 8 s on 16 vCPUs (AMD EPYC).", "DD-RSH-CAM relaxation of the host's own cell in our DFT code (8 atoms): 57 s on 8 vCPUs (Intel Xeon).", "DD-RSH-CAM band edges of the host in our DFT code (8 atoms): 63 s on 8 vCPUs (Intel Xeon).", "HSE06 single point of a reference in our DFT code, 2 runs (1 to 2 atoms): 11 to 16 s each on 8 vCPUs (AMD EPYC).", "r²SCAN+rVV10 single point, with a search for lower states, in our DFT code, 4 runs (48 atoms): 31 to 112 s each on 8 vCPUs (AMD EPYC, Intel Xeon).", "r²SCAN+rVV10 single point of a reference in our DFT code, 2 runs (1 to 2 atoms): 4 s each on 8 vCPUs (AMD EPYC).", "G₀W₀ of the host in our DFT code (8 atoms): 101 s on 16 vCPUs (Intel Xeon).", "G₀W₀ of a doped supercell in our DFT code, 2 runs (48 atoms): 57 to 136 s each on 16 vCPUs (Intel Xeon)."]}